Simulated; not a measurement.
{"formula": "Pt9AuAl2", "space_group": "P4/mmm", "property": "Mössbauer parameters", "of": {"nucleus": "197Au"}, "method": {"name": "r²SCAN", "program": "dft", "known_error": "Those of linear gold(I) were 11 to 38% too small, and those of square-planar gold(III) up to 1.9 mm/s off, most of all where the measured one is near zero."}, "notes": ["Spin–orbit coupling is left out, which can move the gradients at and beside Pt and Au. In our tests it moved some heavy elements' by next to nothing, and Bi's in Bi₂Se₃ by over half."], "values": {"sites": {"Au": {"isomer_shift_mm_per_s": null, "quadrupole_splitting_mm_per_s": 0.38, "Vzz_1e21_V_per_m2": 3.59, "asymmetry": 0, "Vzz_axis": "along c"}}}, "structure": {"cell": {"a": 3.909, "c": 11.854}, "sites": [["Pt", "1a", 0, 0, 0], ["Pt", "2e", 0, 0.5, 0.5], ["Pt", "2g", 0, 0, 0.3394], ["Pt", "4i", 0, 0.5, 0.1772], ["Au", "1c", 0.5, 0.5, 0], ["Al", "2h", 0.5, 0.5, 0.3312]], "relaxed_in": "r²SCAN", "starting_structure": "a calculated one from the Alexandria database"}, "ground_state": {"method": "r²SCAN", "program": "dft", "energy_above_hull_meV_per_atom": 38, "magnetic_order": "none"}, "notes_on_the_results": {"notes": ["The parameters are for atoms at rest. Velocities are for the γ ray of 77.3 keV. The splitting has the sign of eQVzz, for the ground level's tabulated quadrupole moment Q of +547 mb (Stone, IAEA, INDC(NDS)-0833, 2021).", "At Au the isomer shift comes out as +0.43 mm/s.", "At Au, a coarser mesh of k-points changes the quadrupole splitting by 0.02 mm/s.", "By Löwdin's projections in the DFT code, Au's d orbitals hold 9.64 electrons, and dxy + dx²−y² − (dxz + dyz)/2 − dz² is −0.03, with z along the axis of Vzz. These counts move charge from anions to cations, so they compare only between sites with like neighbours, and to about 0.03 electron. A positive imbalance makes Vzz more positive, but uneven p orbitals, which aren't counted, often outweigh it.", "The isomer shift is against a source in Pt, from the density at the nucleus by a straight line that is fitted to the measured shifts of 12 sites. It misses those by nearly a fifth of their range, so the shift isn't given as a value."]}, "run_times": {"this_property": ["r²SCAN single point with electric field gradients (12 atoms, 1,014 k-points): 80 s on 4 vCPUs (Intel Xeon).", "r²SCAN single point with electric field gradients on a coarser k-mesh as a check (12 atoms, 486 k-points): 20 s on 4 vCPUs (Intel Xeon).", "r²SCAN single point (12 atoms, 486 k-points): 64 s on 4 vCPUs (Intel Xeon).", "Together these used 11 vCPU-minutes."]}}